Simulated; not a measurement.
{"material": "SrSnO₃/LaAl₀.₇₅Lu₀.₂₅O₃ on GdScO₃(001)", "family": "junctions of perovskite oxides", "design": {"substrate": "GdScO3", "face": "001", "first": "SrSnO3", "second": "LaAl0.75Lu0.25O3"}, "junction": "SrSnO₃/LaAl₀.₇₅Lu₀.₂₅O₃ on GdScO₃(001)", "structure": "perovskite", "substrate": "GdScO₃", "face": "(001)", "method": {"program": "dft", "version": "0.2.0 for most permittivities and relaxations of superlattices", "settings": "PAW at 520 eV. Each layer is relaxed in r²SCAN as a strained bulk crystal. Its band edges are those of a dielectric-dependent hybrid, which is PBE0 with its share of exact exchange set once to the inverse of the layer's electronic permittivity in r²SCAN. r²SCAN adds the shifts from a finer k-mesh and from spin–orbit coupling. The potentials at the atoms of an r²SCAN superlattice line up the two layers, whose middles are held while the interfaces relax, and the barriers are the mean of its two interfaces'."}, "check_against_measurements": {"summary": "The barrier for holes was compared with five measured junctions (Schafranek et al., 2011; Treske et al., 2015; Baniecki et al., 2017; Kim et al., 2019; Hoffmann et al., 2026), which are too few for a verdict. Two of the five are photoemission values that their authors think 0.3 and 0.4 eV too small, and two more junctions were left out since laboratories disagree. Its mean error was 0.58 eV in a value, more than the measured values' mean size of 0.34 eV, and 0.43 eV in a change between two junctions, which beats predicting no change (0.73 eV) only through one of the five. Two barriers calculated as 1.1 eV were measured as 0.16 and 0.30 eV, and one calculated as −0.54 eV as 0.15 eV. HSE06, which hadn't been chosen beforehand, did better on the same five, with 0.37 eV in a value and 0.16 eV in a change. The barrier for electrons did worse than predicting no change, with a mean error of 1.2 eV on six junctions, whose values were derived from valence offsets and gaps, or from tunnelling fits that their authors call underestimates (Kim et al., 2017 and 2019; Cho et al., 2021). Alloys and the gaps are unchecked.", "properties": {"barrier for holes": {"bar": "missed, with too few cases, an error in a change of 0.43 eV, against a bar of 0.35 and 0.73 for predicting no change, and an error in a value of 0.58 eV, against a bar of 0.17", "least_change_taken_as_resolved": "0.75 eV"}}, "failed": {"barrier for electrons": "an error in a change of 0.83 eV, against a bar of 0.13 and 0.27 for predicting no change"}}, "warnings": "An alloy is one small ordered cell, the interfaces are undoped, and the atoms don't vibrate. Whether a layer could be grown, or would relax its strain, separate or take another structure, is untested. Each bulk layer keeps a centre of inversion, so a ferroelectric is calculated unpolarised. The superlattice's free planes can polarise. In five junctions with a titanate, barring their moves in the plane changed the r²SCAN line-up by up to 0.05 eV. Relaxed in the DFT code's r²SCAN, eleven alloys' lattice constants lay from 0.1% below to 0.8% above the interpolated ones, so an alloy's strains can be out by that much. Two B cations in equal amounts are in rock-salt order, whose gap may be far from a random alloy's. The layers share an AO plane at one interface and a BO₂ plane at the other, and the barriers are the mean of the two. Those planes leave no charge even where the cations' valences differ, so any electron gas is left out.", "definitions": "The barrier for electrons is the second layer's conduction edge less the first's, and that for holes is the first's valence edge less the second's. Of the four methods, the last is the result, and the only one that the check against measurements speaks of. The substrate only sets the lattice in the plane. Strain is positive under tension, against a lattice that in an alloy is interpolated linearly between calculated ones.", "barriers_from_the_first_layer_into_the_second_eV": {"r²SCAN": {"electrons": 2.38, "holes": -0.678}, "HSE06": {"electrons": 2.619, "holes": -0.603}, "dielectric-dependent hybrid": {"electrons": 2.565, "holes": -0.781}, "that hybrid with spin–orbit coupling": {"electrons": 2.567, "holes": -0.952}}, "calculated_alignment": "staggered (type II)", "layers": [{"material": "SrSnO₃", "is_an_ordered_model_of_an_alloy": false, "strains_along_the_cell_vectors_in_the_plane_percent": [-2.13, -2.13], "principal_strains_in_the_plane_percent": [-2.13, -2.13], "strain_along_the_growth_percent": 2.54, "mean_bonds_A": {"Sn–O": 2.045}, "mean_B_O_B_angles_degrees": {"in the plane": 154.7, "across the plane": 176.9}, "electronic_permittivity_r2scan": 3.93, "share_of_exact_exchange": 0.254, "orbitals_of_the_edges_r2scan": {"valence": {"O 2p": 0.987, "Sr 4p": 0.009}, "conduction": {"O 2s": 0.254, "O 2p": 0.148, "Sn 5s": 0.511, "Sr 4s": 0.007, "Sr 5s": 0.08}}, "gap_eV": {"r²SCAN": 2.791, "HSE06": 3.727, "dielectric-dependent hybrid": 4.494, "that hybrid with spin–orbit coupling": 4.499}, "structure_before_relaxing_A": {"symbols": ["O", "O", "O", "O", "O", "O", "O", "O", "O", "O", "O", "O", "Sn", "Sn", "Sn", "Sn", "Sr", "Sr", "Sr", "Sr"], "cell": [[5.601, 0.0, 0.0], [0.0, 5.601, 0.0], [0.0, 0.0, 8.199325]], "positions": [[1.260225, 1.540275, -0.204972], [4.060725, 1.260225, 0.204972], [1.540275, 4.340775, -0.204972], [4.340775, 4.060725, 0.204972], [0.280066, 0.0, 2.049831], [2.520434, 2.8005, 2.049831], [1.540275, 1.260225, 4.304634], [4.340775, 1.540275, 3.894691], [1.260225, 4.060725, 4.304634], [4.060725, 4.340775, 3.894691], [-0.280066, 0.0, 6.149494], [3.080566, 2.8005, 6.149494], [0.0, 0.0, 0.0], [2.8005, 2.8005, 0.0], [0.0, 0.0, 4.099663], [2.8005, 2.8005, 4.099663], [2.8005, 0.0, 2.049831], [0.0, 2.8005, 2.049831], [2.8005, 0.0, 6.149494], [0.0, 2.8005, 6.149494]]}, "structure_after_relaxing_A": {"symbols": ["O", "O", "O", "O", "O", "O", "O", "O", "O", "O", "O", "O", "Sn", "Sn", "Sn", "Sn", "Sr", "Sr", "Sr", "Sr"], "cell": [[5.601, 0.0, 0.0], [0.0, 5.601, 0.0], [0.0, -0.017054, 8.299272]], "positions": [[1.086829, 1.696645, 8.265345], [3.887329, 1.086801, 0.033927], [1.713671, 4.497145, 8.265345], [4.514171, 3.887301, 0.033927], [0.055596, -0.004263, 2.074818], [2.744904, 2.796237, 2.074818], [1.713671, 1.078274, 4.183563], [4.514171, 1.705172, 4.115709], [1.086829, 3.878774, 4.183563], [3.887329, 4.505672, 4.115709], [5.545404, -0.01279, 6.224454], [2.856096, 2.78771, 6.224454], [0.0, 0.0, -0.0], [2.8005, 2.8005, 0.0], [-0.0, -0.008527, 4.149636], [2.8005, 2.791973, 4.149636], [2.789943, -0.004263, 2.074818], [0.010557, 2.796237, 2.074818], [2.811057, -0.01279, 6.224454], [-0.010557, 2.78771, 6.224454]]}}, {"material": "LaAl₀.₇₅Lu₀.₂₅O₃", "is_an_ordered_model_of_an_alloy": true, "strains_along_the_cell_vectors_in_the_plane_percent": [1.82, 1.82], "principal_strains_in_the_plane_percent": [1.82, 1.82], "strain_along_the_growth_percent": -0.64, "mean_bonds_A": {"Al–O": 1.947, "Lu–O": 2.152}, "warning": "The spin–orbit shift of a valence edge with Lu 4f in it is r²SCAN's, and is too large. In LaLuO₃ the DFT code gives 0.21 eV in r²SCAN, and 0.04 eV in the hybrid itself.", "mean_B_O_B_angles_degrees": {"in the plane": 159.6, "across the plane": 159.0}, "electronic_permittivity_r2scan": 4.41, "share_of_exact_exchange": 0.227, "orbitals_of_the_edges_r2scan": {"valence": {"O 2p": 0.803, "Lu 4f": 0.177, "La 5p": 0.006}, "conduction": {"O 2s": 0.029, "O 2p": 0.051, "La 5d": 0.545, "La 4f": 0.369}}, "gap_eV": {"r²SCAN": 4.493, "HSE06": 5.744, "dielectric-dependent hybrid": 6.278, "that hybrid with spin–orbit coupling": 6.114}, "structure_before_relaxing_A": {"symbols": ["O", "O", "O", "O", "O", "O", "O", "O", "O", "O", "O", "O", "Al", "Al", "Al", "Lu", "La", "La", "La", "La"], "cell": [[5.601, 0.0, 0.0], [0.0, 5.601, 0.0], [0.0, 0.0, 7.695368]], "positions": [[1.260225, 1.540275, -0.192399], [4.060725, 1.260225, 0.192399], [1.540275, 4.340775, -0.192399], [4.340775, 4.060725, 0.192399], [0.280029, 0.0, 1.923842], [2.520471, 2.8005, 1.923842], [1.260225, 1.540275, 4.040083], [4.060725, 1.260225, 3.655285], [1.540275, 4.340775, 4.040083], [4.340775, 4.060725, 3.655285], [-0.280029, 0.0, 5.771526], [3.080529, 2.8005, 5.771526], [0.0, 0.0, 0.0], [2.8005, 2.8005, 0.0], [0.0, 0.0, 3.847684], [2.8005, 2.8005, 3.847684], [2.8005, 0.0, 1.923842], [0.0, 2.8005, 1.923842], [2.8005, 0.0, 5.771526], [0.0, 2.8005, 5.771526]]}, "structure_after_relaxing_A": {"symbols": ["O", "O", "O", "O", "O", "O", "O", "O", "O", "O", "O", "O", "Al", "Al", "Al", "Lu", "La", "La", "La", "La"], "cell": [[5.601, 0.0, 0.0], [0.0, 5.601, 0.0], [0.018289, 0.054324, 7.729179]], "positions": [[1.427161, 1.430714, 7.462808], [4.224337, 1.403214, 0.223929], [1.394952, 4.252111, 7.50525], [4.192128, 4.224611, 0.266372], [0.359586, 0.090585, 1.884281], [2.454598, 2.799443, 1.774662], [1.024982, 1.62075, 4.104549], [4.029836, 1.051279, 3.627486], [1.589453, 4.604046, 4.101693], [4.594307, 4.034574, 3.62463], [5.259703, -0.03626, 5.844899], [3.164691, 2.855881, 5.954517], [-0.0, -0.0, -0.0], [2.8005, 2.8005, -0.0], [0.009144, 0.027162, 3.86459], [2.809644, 2.827662, 3.86459], [2.798646, -0.034326, 1.850899], [0.005309, 2.71462, 1.857435], [2.820643, 0.088651, 5.87828], [0.012979, 2.940704, 5.871744]]}}], "superlattice": {"thicknesses_A": {"LaAl₀.₇₅Lu₀.₂₅O₃": 21.3, "SrSnO₃": 27.0}, "atoms_held": [1, 3, 6, 8, 11, 14, 17, 20, 23, 26, 29, 31, 34, 36, 39, 42, 45, 48, 51, 53, 56, 59, 63, 66, 70, 73, 76, 79, 82, 85, 89, 92, 95, 98, 102, 105, 108, 111, 115, 118], "structure_before_relaxing_A": {"symbols": ["O", "O", "O", "O", "O", "O", "O", "O", "O", "O", "O", "O", "O", "O", "O", "O", "O", "O", "O", "O", "O", "O", "O", "O", "O", "O", "O", "O", "O", "O", "O", "O", "O", "Al", "Al", "Al", "Al", "Al", "Al", "Al", "Al", "Lu", "Lu", "Lu", "La", "La", "La", "La", "La", "La", "La", "La", "La", "La", "La", "O", "O", "O", "O", "O", "O", "O", "O", "O", "O", "O", "O", "O", "O", "O", "O", "O", "O", "O", "O", "O", "O", "O", "O", "O", "O", "O", "O", "O", "O", "O", "O", "O", "O", "O", "O", "O", "O", "O", "Sn", "Sn", "Sn", "Sn", "Sn", "Sn", "Sn", "Sn", "Sn", "Sn", "Sn", "Sn", "Sn", "Sr", "Sr", "Sr", "Sr", "Sr", "Sr", "Sr", "Sr", "Sr", "Sr", "Sr", "Sr", "Sr"], "cell": [[5.601, 0.0, 0.0], [0.0, 5.601, 0.0], [0.050295, 0.093966, 48.227876]], "positions": [[1.459167, 1.470355, 47.961505], [1.427161, 1.430714, 7.462808], [1.44545, 1.485038, 15.191987], [4.242626, 1.457538, 7.953108], [4.260915, 1.511862, 15.682287], [1.426958, 4.291752, 48.003947], [1.394952, 4.252111, 7.50525], [1.413241, 4.306435, 15.234429], [4.210417, 4.278935, 7.995551], [4.228706, 4.333259, 15.72473], [0.359586, 0.090585, 1.884281], [0.377875, 0.144909, 9.61346], [0.396164, 0.199233, 17.342639], [2.454598, 2.799443, 1.774662], [2.472887, 2.853767, 9.503841], [2.491176, 2.908091, 17.23302], [1.024982, 1.62075, 4.104549], [1.043271, 1.675074, 11.833728], [1.06156, 1.729398, 19.562907], [4.029836, 1.051279, 3.627486], [4.048125, 1.105603, 11.356665], [4.066414, 1.159927, 19.085844], [1.589453, 4.604046, 4.101693], [1.607742, 4.65837, 11.830872], [1.626031, 4.712694, 19.560051], [4.594307, 4.034574, 3.62463], [4.612596, 4.088898, 11.353809], [4.630885, 4.143222, 19.082988], [5.259703, 5.56474, 5.844899], [5.277992, 5.619064, 13.574078], [3.164691, 2.855881, 5.954517], [3.18298, 2.910205, 13.683696], [3.201269, 2.964529, 21.412875], [0.0, -0.0, -0.0], [0.018289, 0.054324, 7.729179], [0.036578, 0.108648, 15.458358], [2.818789, 2.854824, 7.729179], [2.837078, 2.909148, 15.458358], [0.009144, 0.027162, 3.86459], [0.027433, 0.081486, 11.593769], [0.045722, 0.13581, 19.322948], [2.809644, 2.827662, 3.86459], [2.827933, 2.881986, 11.593769], [2.846222, 2.93631, 19.322948], [2.798646, 5.566674, 1.850899], [2.816935, 0.019998, 9.580078], [2.835224, 0.074322, 17.309257], [0.005309, 2.71462, 1.857435], [0.023598, 2.768944, 9.586614], [0.041887, 2.823268, 17.315793], [2.820643, 0.088651, 5.87828], [2.838932, 0.142975, 13.607459], [0.012979, 2.940704, 5.871744], [0.031268, 2.995028, 13.600923], [0.049557, 3.049352, 21.330102], [1.137124, 1.858826, 23.296133], [1.137124, 1.841772, 31.595405], [1.137124, 1.824718, 39.894677], [3.937624, 1.231928, 23.363987], [3.937624, 1.214874, 31.663259], [3.937624, 1.19782, 39.962531], [3.887329, 1.086801, 0.033927], [1.763966, 4.659326, 23.296133], [1.763966, 4.642272, 31.595405], [1.763966, 4.625218, 39.894677], [4.564466, 4.032428, 23.363987], [4.564466, 4.015374, 31.663259], [4.564466, 3.99832, 39.962531], [4.514171, 3.887301, 0.033927], [0.105891, 0.140864, 25.404878], [0.105891, 0.12381, 33.70415], [0.105891, 0.106756, 42.003422], [2.795199, 2.941364, 25.404878], [2.795199, 2.92431, 33.70415], [2.795199, 2.907256, 42.003422], [1.763966, 1.223401, 27.513623], [1.763966, 1.206347, 35.812895], [1.763966, 1.189293, 44.112167], [4.564466, 1.850299, 27.445769], [4.564466, 1.833245, 35.745041], [4.564466, 1.816191, 44.044313], [1.137124, 4.023901, 27.513623], [1.137124, 4.006847, 35.812895], [1.137124, 3.989793, 44.112167], [3.937624, 4.650799, 27.445769], [3.937624, 4.633745, 35.745041], [3.937624, 4.616691, 44.044313], [5.595699, 0.149391, 21.255242], [5.595699, 0.132337, 29.554514], [5.595699, 0.115283, 37.853786], [5.595699, 0.098229, 46.153058], [2.906391, 2.932837, 29.554514], [2.906391, 2.915783, 37.853786], [2.906391, 2.898729, 46.153058], [0.050295, 0.145127, 23.33006], [0.050295, 0.128073, 31.629332], [0.050295, 0.111019, 39.928604], [2.850795, 2.945627, 23.33006], [2.850795, 2.928573, 31.629332], [2.850795, 2.911519, 39.928604], [2.8005, 2.8005, 0.0], [0.050295, 0.1366, 27.479696], [0.050295, 0.119546, 35.778968], [0.050295, 0.102492, 44.07824], [2.850795, 2.9371, 27.479696], [2.850795, 2.920046, 35.778968], [2.850795, 2.902992, 44.07824], [2.840238, 0.140864, 25.404878], [2.840238, 0.12381, 33.70415], [2.840238, 0.106756, 42.003422], [0.060852, 2.941364, 25.404878], [0.060852, 2.92431, 33.70415], [0.060852, 2.907256, 42.003422], [2.861352, 0.149391, 21.255242], [2.861352, 0.132337, 29.554514], [2.861352, 0.115283, 37.853786], [2.861352, 0.098229, 46.153058], [0.039738, 2.932837, 29.554514], [0.039738, 2.915783, 37.853786], [5.640738, 2.898729, 46.153058]]}, "structure_after_relaxing_A": {"symbols": ["O", "O", "O", "O", "O", "O", "O", "O", "O", "O", "O", "O", "O", "O", "O", "O", "O", "O", "O", "O", "O", "O", "O", "O", "O", "O", "O", "O", "O", "O", "O", "O", "O", "Al", "Al", "Al", "Al", "Al", "Al", "Al", "Al", "Lu", "Lu", "Lu", "La", "La", "La", "La", "La", "La", "La", "La", "La", "La", "La", "O", "O", "O", "O", "O", "O", "O", "O", "O", "O", "O", "O", "O", "O", "O", "O", "O", "O", "O", "O", "O", "O", "O", "O", "O", "O", "O", "O", "O", "O", "O", "O", "O", "O", "O", "O", "O", "O", "O", "Sn", "Sn", "Sn", "Sn", "Sn", "Sn", "Sn", "Sn", "Sn", "Sn", "Sn", "Sn", "Sn", "Sr", "Sr", "Sr", "Sr", "Sr", "Sr", "Sr", "Sr", "Sr", "Sr", "Sr", "Sr", "Sr"], "cell": [[5.601, 0.0, 0.0], [0.0, 5.601, 0.0], [0.050295, 0.093966, 48.227876]], "positions": [[1.531818, 1.305392, 47.940831], [1.427161, 1.430714, 7.462808], [1.441407, 1.494719, 15.172113], [4.242626, 1.457538, 7.953108], [4.259621, 1.516613, 15.670633], [1.281565, 4.199451, 48.000263], [1.394952, 4.252111, 7.50525], [1.416936, 4.313161, 15.223864], [4.210417, 4.278935, 7.995551], [4.230124, 4.338706, 15.721452], [0.344092, 0.077608, 1.863902], [0.377875, 0.144909, 9.61346], [0.407897, 0.217322, 17.313665], [2.470658, 2.765681, 1.807837], [2.472887, 2.853767, 9.503841], [2.483744, 2.902371, 17.221678], [1.016376, 1.62581, 4.087863], [1.043271, 1.675074, 11.833728], [1.064559, 1.73134, 19.552075], [4.011302, 1.033367, 3.621138], [4.048125, 1.105603, 11.356665], [4.11656, 1.233226, 19.012571], [1.59661, 4.608095, 4.082004], [1.607742, 4.65837, 11.830872], [1.535476, 4.654903, 19.507881], [4.605806, 4.015413, 3.615979], [4.612596, 4.088898, 11.353809], [4.569696, 4.208571, 19.043397], [5.2601, 5.559682, 5.838929], [5.277992, 5.619064, 13.574078], [3.165763, 2.859844, 5.958908], [3.18298, 2.910205, 13.683696], [3.228365, 2.921594, 21.416361], [0.023071, -0.032972, -0.124002], [0.018289, 0.054324, 7.729179], [0.041293, 0.118248, 15.446247], [2.818789, 2.854824, 7.729179], [2.832361, 2.910935, 15.452777], [0.004213, 0.025867, 3.839483], [0.027433, 0.081486, 11.593769], [0.045949, 0.166717, 19.244845], [2.817173, 2.826958, 3.886668], [2.827933, 2.881986, 11.593769], [2.835304, 2.956889, 19.306953], [2.763734, 5.591378, 1.824858], [2.816935, 0.019998, 9.580078], [2.848803, 0.084393, 17.304615], [0.010007, 2.738749, 1.832242], [0.023598, 2.768944, 9.586614], [0.035258, 2.839896, 17.304123], [2.82222, 0.084586, 5.877379], [2.838932, 0.142975, 13.607459], [0.018169, 2.94099, 5.871339], [0.031268, 2.995028, 13.600923], [0.061449, 3.178428, 21.214767], [1.1443, 1.864723, 23.098181], [1.137124, 1.841772, 31.595405], [1.132585, 1.82538, 39.857552], [3.944444, 1.271108, 23.618744], [3.937624, 1.214874, 31.663259], [3.947319, 1.206959, 39.985196], [4.342246, 1.428731, 0.146375], [1.687981, 4.614491, 23.139402], [1.763966, 4.642272, 31.595405], [1.765128, 4.624628, 39.862965], [4.537144, 4.077345, 23.610373], [4.564466, 4.015374, 31.663259], [4.550154, 4.008197, 39.993906], [4.156224, 4.316863, 0.195019], [0.286917, 0.191417, 25.423579], [0.105891, 0.12381, 33.70415], [0.212978, 0.09223, 42.016278], [2.601567, 2.958256, 25.445185], [2.795199, 2.92431, 33.70415], [2.685142, 2.867889, 41.988676], [1.75967, 1.218785, 27.615194], [1.763966, 1.206347, 35.812895], [1.730129, 1.208241, 44.243501], [4.528935, 1.811287, 27.403968], [4.564466, 1.833245, 35.745041], [4.549079, 1.782101, 43.931918], [1.13912, 4.022437, 27.600416], [1.137124, 4.006847, 35.812895], [1.166132, 3.994886, 44.215802], [3.971209, 4.606434, 27.38815], [3.937624, 4.633745, 35.745041], [3.945941, 4.586389, 43.899522], [5.318694, 0.038538, 21.311461], [5.53894, 0.13689, 29.560224], [5.595699, 0.115283, 37.853786], [5.397525, 0.089714, 46.189877], [2.958704, 2.948715, 29.564274], [2.906391, 2.915783, 37.853786], [3.132237, 2.948387, 46.079881], [0.013812, 0.178221, 23.350936], [0.050295, 0.128073, 31.629332], [0.056372, 0.111691, 39.940704], [2.859476, 2.964902, 23.409689], [2.850795, 2.928573, 31.629332], [2.842157, 2.910903, 39.922935], [2.798015, 2.776015, -0.176235], [0.060708, 0.128066, 27.492019], [0.050295, 0.119546, 35.778968], [0.031946, 0.077814, 44.119316], [2.835341, 2.924616, 27.505962], [2.850795, 2.920046, 35.778968], [2.861798, 2.885245, 44.036001], [2.824152, 0.106551, 25.459478], [2.840238, 0.12381, 33.70415], [2.822152, 0.126654, 41.995318], [0.058178, 2.916108, 25.457067], [0.060852, 2.92431, 33.70415], [0.06728, 2.921824, 42.002763], [2.804658, 0.295727, 21.254845], [2.880477, 0.105263, 29.572493], [2.861352, 0.115283, 37.853786], [2.844691, -0.002414, 46.142778], [0.022539, 2.909443, 29.570701], [0.039738, 2.915783, 37.853786], [5.682556, 2.774227, 46.147738]]}}, "run_times": ["r²SCAN relaxation of a strained layer in the DFT code, 4 runs (20 atoms): 46 to 61 s each on 16 vCPUs (AMD EPYC).", "r²SCAN bands and permittivity of a strained layer in the DFT code, 2 runs (20 atoms): 60 to 127 s each on 16 vCPUs (AMD EPYC, Intel Xeon).", "r²SCAN, HSE06, dielectric-dependent hybrid and spin–orbit levels of a strained layer in the DFT code, 2 runs (20 atoms): 120 to 274 s each on 16 vCPUs (AMD EPYC, Intel Xeon).", "r²SCAN relaxation of the superlattice (120 atoms): 293 s on 16 vCPUs (Intel Xeon)."]}